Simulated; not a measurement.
{"material": "A free film of antipolar orthorhombic (Pbca) Hf0.5Zr0.5O2 with (100) faces, 6 layers of cations thick, at its crystal's own lattice, with 1 × (O replaced by NH) on each face of the cell", "series": ["A free film of antipolar orthorhombic (Pbca) Hf0.5Zr0.5O2 with (100) faces, 6 layers of cations thick, at its crystal's own lattice, with both faces ended alike. What changes is the ending.", "A free film of Hf0.5Zr0.5O2 with faces that come from the fluorite cube's {100}, 6 layers of cations thick, at its crystal's own lattice, with 1 × (O replaced by NH) on each face of the cell. What changes is the phase and its face.", "A free film of a compound in the phase antipolar orthorhombic (Pbca) with (100) faces, 6 layers of cations thick, at its crystal's own lattice, with 1 × (O replaced by NH) on each face of the cell. What changes is the compound.", "A free film of antipolar orthorhombic (Pbca) Hf0.5Zr0.5O2 with (100) faces, 6 layers of cations thick, at its crystal's own lattice, with n × (O replaced by NH) on each face of the cell. What changes is the number n."], "method": "Plane-wave PAW DFT in VASP 6.6.1, with static nuclei and a 600 eV cutoff, on a neutral periodic film of Zr6Hf6O22N2H2 with 14 Å of vacuum and a dipole correction. It was cut from the crystal's r²SCAN+rVV10 structure (indexed on a cell of 10.023, 5.238 and 5.063 Å at 90.0°, 90.0° and 90.0°), with a face of 5.063 × 5.238 Å at 90.0°. Hf and Zr fill alternate planes, which cross the film. Energies are on a 2×2 k-mesh that is shifted off Γ. Levels are on a 2×2 one with Γ, which can miss a band's edge, and so are HSE06's energies, as differences from r²SCAN+rVV10's. One-shot HSE06 is HSE06's energy and levels on r²SCAN+rVV10's orbitals, without self-consistency. There is no vibrational energy, substrate or electrode. The learned potential PET-MAD, with an electrostatic term of ours, relaxed 429 arrangements of a face on 1 cut of the crystal, with the inside held, and then 48 whole films. It also relaxed 1 start made from the forms that like films take at another thickness or strain, in a smaller cell or in a like compound, or from its own with Hf and Zr exchanged. With steps from PET-MAD, r²SCAN+rVV10 relaxed 3 structures, and this is the lowest that keeps the phase. The others ended +0.06 and +0.09 eV from it. No larger cell was searched, and no other phase unless this film or a like one fell into it. Every atom was free, with no symmetry. The other functionals' values are single points on that structure and on its crystal's. By our own marks, a film keeps its phase if at most a twentieth of its middle layers' bonds break, as few are new, and as vectors they lie within 0.35 Å of the crystal's on average. A bond that moves by over 1.2 Å counts as broken.", "known_errors": ["We have no measured energy for this sort of ending.", "The crystals' ionisation energies in HSE06, one-shot or self-consistent, against 9 from photoemission on oxides and GaN: 7% off on average (our mark is 10%), and 3 are too large in size; the changes between them are 71% off (mark 50%), and 24 of 27 go the right way. This missed our marks.", "A search with twice the effort, from another seed, found a lower form, by over 0.02 J/m², in 3 of 34 films with an ending or moved ions that keep their phase. The largest gain was 0.09 J/m², or 8% of their mean surface energy.", "The records give the forms so found, but a film with no such start may have missed as much.", "With hydrogen on the faces, the levels depend on which of several nearly tied arrangements is lowest. In 33 of our first 94 watered films with several forms, those within 0.1 eV of each other differed by over 0.5 eV in the vacuum's step, and by up to 1.9 eV, or 30% of an ionisation energy.", "In PBEsol, Quantum ESPRESSO's energies for each area differ from VASP's by 1.1% on average, in 82 of our bare films.", "On average over the 306 of our bare Hf0.5Zr0.5O2 films that had both, one-shot HSE06 differs from self-consistent HSE06 by 0.2% in the energy for each area, +0.05 eV (+0.6%) in the ionisation energy and +0.13 eV (+2.4%) in the gap."], "doubts": ["Some of these results are doubtful; see the notes after them."], "thickness_at_the_crystal's_density_nm": 1.5, "r²SCAN+rVV10_phase": "Of the 40 bonds that its middle has as cut, it has broken 0, and it has made 0 new. As vectors they lie 0.10 Å from the crystal's. The coordination there is 6.8. So it keeps its phase.", "energies": {"about": "The film's energy over that of its crystal and the gases, for the area of its two faces, so it's their mean. The cell takes up 2 NH3 and gives off 2 H2O, as free molecules at 0 K.", "surface_energy_J_per_m2": {"r²SCAN+rVV10": 2.949, "r²SCAN": 2.688, "PBEsol": 2.575, "LDA": 2.886, "one-shot HSE06": 2.516, "HSE06": 2.515, "spread_as_percent_of_the_main_value": 15}, "the_compound's_usual_phase": "monoclinic (P2₁/c)", "the_film's_energy_over_that_phase's_crystal_and_the_gases_meV_per_cation": {"r²SCAN+rVV10": 835.4, "r²SCAN": 782.5, "PBEsol": 751.2, "LDA": 823.3, "one-shot HSE06": 748.9, "HSE06": 749.4}, "its_own_crystal's_part_of_that_meV_per_cation": {"r²SCAN+rVV10": 21.6, "r²SCAN": 40.9, "PBEsol": 40.9, "LDA": 26.8, "one-shot HSE06": 54.8, "HSE06": 55.4}, "coverage": "3.77 × (O replaced by NH) per nm²", "energy_of_the_change_from_the_bare_film_eV": {"for": "each (O replaced by NH)", "r²SCAN+rVV10": 1.184, "r²SCAN": 1.163, "PBEsol": 1.233, "LDA": 1.383, "one-shot HSE06": 1.105, "HSE06": 1.113, "methods_agree_on_the_sign": "yes"}}, "r²SCAN+rVV10_stress": {"about": "The film's stress beyond its crystal's, as the mean of its two faces. It's positive where a face would shrink, and x is along the cell's first axis.", "surface_stress_N_per_m": {"xx": 2.83, "yy": 3.75, "xy": 0.01}}, "levels_eV": {"the_top's_vacuum_over_the_bottom's": {"r²SCAN+rVV10": 0.0, "r²SCAN": 0.0, "PBEsol": 0.0, "LDA": 0.0, "HSE06": 0.0}, "about_the_edges": "Against the vacuum beside each face. The film's own edges are its last filled and first empty levels, wherever in the film they lie. The crystal's edges are those of the bulk, placed by the mean potential at the middle layers' cations, so they leave out surface states and confinement.", "the_film's_own_edges": {"r²SCAN+rVV10": {"top": {"ionisation_energy": 5.75, "electron_affinity": 2.6}, "bottom": {"ionisation_energy": 5.76, "electron_affinity": 2.61}, "gap": 3.15}, "one-shot HSE06": {"top": {"ionisation_energy": 6.3, "electron_affinity": 2.17}, "bottom": {"ionisation_energy": 6.31, "electron_affinity": 2.17}, "gap": 4.14}, "HSE06": {"top": {"ionisation_energy": 6.27, "electron_affinity": 2.22}, "bottom": {"ionisation_energy": 6.27, "electron_affinity": 2.23}, "gap": 4.05}}, "the_crystal's_edges": {"r²SCAN+rVV10": {"top": {"ionisation_energy": 7.0, "electron_affinity": 2.52}, "bottom": {"ionisation_energy": 7.0, "electron_affinity": 2.53}, "gap": 4.48}, "one-shot HSE06": {"top": {"ionisation_energy": 7.76, "electron_affinity": 2.05}, "bottom": {"ionisation_energy": 7.76, "electron_affinity": 2.06}, "gap": 5.71}, "HSE06": {"top": {"ionisation_energy": 7.74, "electron_affinity": 2.12}, "bottom": {"ionisation_energy": 7.74, "electron_affinity": 2.13}, "gap": 5.62}}, "change_in_the_crystal's_ionisation_energy_from_the_bare_film_as_the_faces'_mean": {"r²SCAN+rVV10": -0.84, "one-shot HSE06": -0.84, "HSE06": -0.85, "methods_agree_on_the_sign": "yes"}}, "r²SCAN+rVV10_structure": {"about": "Coordinations are Hoppe's effective ones, with their weighted bond lengths. An anion's charge is Bader's, with its hydrogens'. A face's anions are those down to 1.2 Å under its outer layer of cations.", "space_group_within_0.05_A": "P2_1", "its_cut_leaves_two_like_faces": true, "the_crystal": {"coordination": 6.9, "bond_A": 2.141, "bader_charge_e": 2.67, "anions": ["8 O on 3 cations at 2.11 Å, -1.33 e", "8 O on 4 cations at 2.18 Å, -1.34 e"]}, "layers_of_cations_from_the_top": {"coordination": [5.0, 6.0, 6.8, 6.8, 6.0, 5.0], "bond_A": [2.097, 2.112, 2.14, 2.14, 2.112, 2.097], "bader_charge_e": [2.57, 2.66, 2.67, 2.67, 2.66, 2.56]}, "spacings_between_them_A": [2.53, 2.692, 2.322, 2.692, 2.53], "their_changes_from_the_crystal's_percent": [9.4, -0.3, 0.4, -0.3, 9.4], "each_face's_anions_and_any_foreign_ones_inside": {"top": ["1 NH on 2 cations at 2.15 Å, -1.17 e", "1 O on 2 cations at 2.03 Å, -1.28 e", "1 O on 3 cations at 2.10 Å, -1.33 e", "1 O on 4 cations at 2.19 Å, -1.35 e"], "bottom": ["1 NH on 2 cations at 2.15 Å, -1.17 e", "1 O on 2 cations at 2.03 Å, -1.28 e", "1 O on 3 cations at 2.10 Å, -1.33 e", "1 O on 4 cations at 2.19 Å, -1.35 e"]}, "cell_A": [[5.063, 0.0, 0.0], [0.0, 5.238, 0.0], [0.0, 0.0, 31.1]], "fractional_positions": {"H": "0.0185 0.6725 0.7743; 0.4803 0.1725 0.2257", "N": "0.0126 0.6817 0.7415; 0.4861 0.1815 0.2585", "O": "0.5142 0.2032 0.7339; 0.0161 0.1685 0.6751; 0.4963 0.7354 0.6743; 0.0146 0.6629 0.6592; 0.4858 0.2415 0.6493; 0.8695 0.8954 0.5953; 0.3854 0.6450 0.5911; 0.8873 0.3763 0.5689; 0.3682 0.1308 0.5679; 0.0023 0.7576 0.5078; 0.5021 0.7356 0.5063; 0.9969 0.2356 0.4937; 0.4967 0.2576 0.4921; 0.1307 0.6307 0.4320; 0.6116 0.8762 0.4310; 0.1136 0.1449 0.4089; 0.6294 0.3954 0.4047; 0.0129 0.7413 0.3507; 0.4843 0.1627 0.3408; 0.0027 0.2353 0.3257; 0.4826 0.6682 0.3248; 0.9845 0.7032 0.2661", "Zr": "0.7635 0.9463 0.7086; 0.7224 0.5123 0.6224; 0.7423 0.0272 0.5383; 0.7566 0.5273 0.4617; 0.7765 0.0123 0.3776; 0.7354 0.4461 0.2914", "Hf": "0.2603 0.4431 0.7018; 0.2369 0.9526 0.6254; 0.2479 0.4606 0.5364; 0.2511 0.9606 0.4636; 0.2621 0.4526 0.3746; 0.2385 0.9429 0.2981"}}, "notes_on_the_results": {"doubts": ["The bare film that its change counts from is only metastable, 0.36 J/m² over one that has left the phase, in r²SCAN+rVV10."]}, "run_times": ["a crystal's r²SCAN+rVV10 relaxation in VASP, with steps from PET-MAD, 2 runs (12 to 24 atoms): 255 to 776 s each on 16 vCPUs (AMD EPYC).", "a search of the faces with the learned potential PET-MAD, 5 runs (36 to 38 atoms): 118 to 220 s each on 16 vCPUs (AMD EPYC, Intel Xeon).", "a film's r²SCAN+rVV10 relaxation in VASP, with steps from PET-MAD, 7 runs (36 to 38 atoms): 501 to 788 s each on 16 vCPUs (AMD EPYC, Intel Xeon).", "relaxations with the learned potential PET-MAD, 8 runs (36 to 38 atoms): 20 to 100 s each on 8 vCPUs (AMD EPYC, Intel Xeon).", "a film's single points in VASP, in r²SCAN+rVV10, r²SCAN, PBEsol and the LDA, with Bader's charges by critic2, 2 runs (36 to 38 atoms): 599 to 619 s each on 16 vCPUs (AMD EPYC).", "a film's one-shot HSE06 single point in VASP, after one in r²SCAN+rVV10, 2 runs (36 to 38 atoms): 341 to 565 s each on 16 vCPUs (Intel Xeon).", "a film's HSE06 single point in VASP, after one in r²SCAN+rVV10, 2 runs (36 to 38 atoms): 1,711 to 2,748 s each on 32 vCPUs (AMD EPYC, Intel Xeon).", "a crystal's single points in VASP, in r²SCAN+rVV10, r²SCAN, PBEsol and the LDA, with Bader's charges by critic2 (24 atoms): 262 s on 8 vCPUs (Intel Xeon).", "a crystal's one-shot HSE06 single point in VASP, after one in r²SCAN+rVV10, 2 runs (24 atoms): 183 to 281 s each on 16 vCPUs (AMD EPYC, Intel Xeon).", "a crystal's HSE06 single point in VASP, after one in r²SCAN+rVV10, 3 runs (12 to 24 atoms): 929 to 4,930 s each on 32 vCPUs (AMD EPYC).", "a crystal's single points in VASP, in r²SCAN+rVV10, r²SCAN, PBEsol and the LDA, with Bader's charges by critic2, 2 runs (12 to 24 atoms): 322 to 505 s each on 16 vCPUs (AMD EPYC).", "a crystal's one-shot HSE06 single point in VASP, after one in r²SCAN+rVV10 (12 atoms): 210 s on 8 vCPUs (AMD EPYC).", "a molecule's r²SCAN+rVV10 relaxation in VASP, and its single points in the other functionals, 2 runs (3 to 4 atoms): 344 to 457 s each on 16 vCPUs (AMD EPYC, Intel Xeon)."]}